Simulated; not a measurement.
{"material": "amorphous Mg₀.₇P₀.₃O₁.₄₅ on GaN", "family": "amorphous insulators on GaN and silicon carbide", "design": {"channel": "GaN", "host": "Mg", "guest": "P", "share": 0.3, "nitrogen": 0}, "what": "one cell of amorphous Mg₀.₇P₀.₃O₁.₄₅", "formula": "Mg33O68P14", "method": "Quenched from the melt with the learned potential PET-MAD, which also gave the vibrations, and relaxed with its cell in r²SCAN (our DFT code). The gap with vibrations is from one snapshot, so its difference from the gap at rest is noisy. A gap is at Γ. It passes over one filled level for every 20 anions, and up to as many empty ones that are spread over fewer than ten atoms. The optical permittivity is from r²SCAN in VASP.", "check_against_measurements": {"summary": "Barriers for holes were compared with 18 photoemission values from three groups, mostly of simple oxides on GaN. A change of insulator within one group's values was 0.63 eV off, against 1.03 eV for predicting no change, but among the metal oxides alone it was hardly better than predicting no change. Barriers for electrons failed the same check (1.6 eV off, no better than no change), and oxynitrides, the interface's own dipole and the other properties are unchecked.", "properties": {"barrier for holes": {"bar": "missed, with an error in a change of 0.63 eV, where 0.5 was allowed and predicting no change gives 1.03", "least_change_taken_as_resolved": "0.65 eV"}}, "failed": {"barrier for electrons": "an error in a change of 1.63 eV, against a bar of 0.50 and 1.60 for predicting no change"}}, "known_limit": "Against 12 measured cases on GaN and SiC, ten of this method's conduction edges were within about 0.8 eV, as often high as low. MgO's was about 3 eV too low, and that of an oxide of Al and Ti 1.5 eV too high. So a change in the barrier for electrons between insulators was no better than predicting none.", "caveats": ["By our own rule, a cell is partly crystallised if its cations' strongest Bragg peak is over half a perfect crystal's. Glassy ones have 0.15 to 0.4 of it, and some lie between.", "The hybrid's gaps of these glasses can miss those of real films by about 2 eV either way. Silica's is 9.9 eV against a measured 8.9 (Afanas'ev and Stesmans, 2000), and MgO's barriers on GaN are 2.3 eV for holes and 0.1 for electrons, against a measured 1.2 and 2.8 (Supardan and colleagues, 2019)."], "quench_ps": 15.0, "partly_crystallised": false, "density_g_cm3": 2.759, "optical_permittivity_zz": 2.462, "gap_ev": {"r2scan": 4.485, "hse06": 5.548, "dielectric_dependent_pbe0": 7.81, "dielectric_dependent_pbe0_with_vibrations": 7.78}, "cations": {"Mg": {"anions_around": 4.788, "median_bond_angstrom": 2.031}, "P": {"anions_around": 4.0, "median_bond_angstrom": 1.54}}, "largest_force_left_ev_angstrom": 0.031, "structure_from_learned_potential": {"lattice_angstrom": [[11.188, 0.0, 0.0], [0.0, 11.188, 0.0], [0.0, 0.0, 11.188]], "sites_fractional": [["Mg", 0.9901, 0.7968, 0.0772], ["O", 0.4353, 0.9327, 0.7768], ["O", 0.6525, 0.2177, 0.0712], ["O", 0.467, 0.182, 0.6745], ["O", 0.602, 0.4973, 0.3634], ["O", 0.4953, 0.7178, 0.7716], ["Mg", 0.3837, 0.606, 0.7108], ["Mg", 0.1662, 0.3784, 0.7373], ["O", 0.1849, 0.5629, 0.1393], ["P", 0.8151, 0.9833, 0.5983], ["O", 0.4254, 0.4463, 0.7864], ["O", 0.245, 0.1118, 0.8521], ["P", 0.1604, 0.6662, 0.7707], ["P", 0.4952, 0.8279, 0.8509], ["P", 0.8835, 0.5453, 0.153], ["O", 0.6315, 0.3752, 0.6373], ["O", 0.7495, 0.5587, 0.1692], ["P", 0.2144, 0.8307, 0.2519], ["O", 0.399, 0.5343, 0.987], ["O", 0.1489, 0.4299, 0.3672], ["Mg", 0.4565, 0.3589, 0.6376], ["Mg", 0.1965, 0.1811, 0.0173], ["O", 0.0251, 0.438, 0.8297], ["O", 0.2542, 0.3307, 0.5909], ["Mg", 0.3333, 0.1736, 0.5657], ["Mg", 0.6949, 0.65, 0.3178], ["O", 0.3517, 0.2711, 0.2698], ["O", 0.3345, 0.7722, 0.2765], ["O", 0.4351, 0.5489, 0.5552], ["O", 0.6415, 0.8153, 0.3434], ["O", 0.688, 0.9714, 0.5499], ["O", 0.1005, 0.08, 0.1442], ["P", 0.113, 0.737, 0.4693], ["O", 0.3386, 0.1073, 0.1053], ["Mg", 0.4339, 0.9692, 0.0624], ["Mg", 0.6144, 0.5171, 0.5378], ["O", 0.3795, 0.518, 0.3222], ["O", 0.4523, 0.3067, 0.4647], ["O", 0.762, 0.0704, 0.9375], ["Mg", 0.1036, 0.4646, 0.0052], ["Mg", 0.0312, 0.2921, 0.2464], ["O", 0.5324, 0.6313, 0.2052], ["Mg", 0.9048, 0.1635, 0.8186], ["O", 0.6801, 0.5346, 0.9117], ["O", 0.9974, 0.4014, 0.6132], ["O", 0.112, 0.7604, 0.3227], ["Mg", 0.1005, 0.317, 0.4952], ["Mg", 0.6471, 0.195, 0.6677], ["O", 0.1065, 0.1793, 0.3852], ["O", 0.5165, 0.944, 0.215], ["Mg", 0.424, 0.1068, 0.8216], ["Mg", 0.0768, 0.023, 0.462], ["Mg", 0.8651, 0.6798, 0.6001], ["P", 0.5062, 0.5109, 0.2658], ["O", 0.1567, 0.657, 0.9083], ["Mg", 0.2829, 0.6722, 0.0362], ["O", 0.0379, 0.7031, 0.7226], ["O", 0.6221, 0.8584, 0.8844], ["Mg", 0.2316, 0.1268, 0.253], ["Mg", 0.6819, 0.4071, 0.8018], ["Mg", 0.4699, 0.2403, 0.1179], ["O", 0.5343, 0.0755, 0.9559], ["Mg", 0.9665, 0.845, 0.7908], ["O", 0.7106, 0.6629, 0.5129], ["O", 0.1483, 0.3187, 0.1191], ["O", 0.9117, 0.0111, 0.5067], ["O", 0.9224, 0.9635, 0.0834], ["O", 0.9376, 0.4508, 0.2387], ["O", 0.9944, 0.1516, 0.9707], ["O", 0.5143, 0.4162, 0.1682], ["O", 0.0678, 0.9828, 0.7875], ["O", 0.3905, 0.1034, 0.4067], ["O", 0.4151, 0.8144, 0.9677], ["O", 0.943, 0.6656, 0.1923], ["O", 0.645, 0.234, 0.8454], ["O", 0.2398, 0.3937, 0.9012], ["Mg", 0.0771, 0.57, 0.2818], ["O", 0.4352, 0.8356, 0.504], ["P", 0.375, 0.4204, 0.9122], ["P", 0.6493, 0.9019, 0.2354], ["P", 0.9314, 0.4268, 0.7307], ["O", 0.6945, 0.8326, 0.1284], ["O", 0.726, 0.0079, 0.2657], ["P", 0.9745, 0.0901, 0.0929], ["P", 0.6518, 0.149, 0.9522], ["O", 0.5619, 0.2034, 0.2914], ["O", 0.8492, 0.8615, 0.6611], ["O", 0.2231, 0.9541, 0.312], ["O", 0.1746, 0.8229, 0.1226], ["O", 0.2084, 0.5505, 0.7136], ["O", 0.8892, 0.7776, 0.9308], ["O", 0.4313, 0.3071, 0.961], ["O", 0.8545, 0.5433, 0.7231], ["Mg", 0.328, 0.8831, 0.6413], ["Mg", 0.255, 0.4203, 0.2181], ["O", 0.2248, 0.0482, 0.6369], ["O", 0.9944, 0.6743, 0.4789], ["P", 0.4467, 0.2237, 0.359], ["O", 0.9234, 0.5188, 0.0247], ["Mg", 0.763, 0.894, 0.9805], ["O", 0.1328, 0.8586, 0.5235], ["Mg", 0.3881, 0.68, 0.4315], ["Mg", 0.831, 0.612, 0.8984], ["Mg", 0.29, 0.4669, 0.4773], ["Mg", 0.4136, 0.9317, 0.358], ["O", 0.2574, 0.7563, 0.7334], ["O", 0.0777, 0.1963, 0.7291], ["O", 0.8456, 0.326, 0.7682], ["O", 0.9022, 0.1757, 0.1776], ["Mg", 0.616, 0.8167, 0.5205], ["P", 0.1517, 0.0835, 0.7535], ["O", 0.2195, 0.6533, 0.4826], ["Mg", 0.5861, 0.5493, 0.0493], ["Mg", 0.7273, 0.1692, 0.2208], ["O", 0.8054, 0.0892, 0.6888]]}, "structure_after_r2scan": {"lattice_angstrom": [[11.403, 0.151, 0.451], [0.151, 10.694, -0.135], [0.451, -0.135, 11.489]], "sites_fractional": [["Mg", 0.0018, 0.7921, 0.0243], ["O", 0.4632, 0.9451, 0.7934], ["O", 0.6518, 0.2461, 0.0546], ["O", 0.4464, 0.1835, 0.6813], ["O", 0.5879, 0.4909, 0.3237], ["O", 0.5221, 0.7222, 0.7537], ["Mg", 0.3915, 0.6056, 0.7311], ["Mg", 0.1576, 0.3765, 0.7444], ["O", 0.1858, 0.5604, 0.1475], ["P", 0.81, 0.9704, 0.5984], ["O", 0.4111, 0.4301, 0.7886], ["O", 0.2524, 0.1034, 0.8639], ["P", 0.1704, 0.6874, 0.7916], ["P", 0.5236, 0.8308, 0.8484], ["P", 0.899, 0.5668, 0.1493], ["O", 0.6167, 0.3753, 0.6347], ["O", 0.7657, 0.5834, 0.1665], ["P", 0.2443, 0.8484, 0.2851], ["O", 0.3695, 0.5311, 0.9764], ["O", 0.156, 0.451, 0.3765], ["Mg", 0.4396, 0.3601, 0.6331], ["Mg", 0.2051, 0.1814, 0.0189], ["O", 0.9968, 0.4479, 0.7954], ["O", 0.2477, 0.331, 0.586], ["Mg", 0.3263, 0.1595, 0.5775], ["Mg", 0.6865, 0.6427, 0.3207], ["O", 0.3267, 0.2502, 0.3215], ["O", 0.3491, 0.8219, 0.3539], ["O", 0.4253, 0.5448, 0.5675], ["O", 0.6421, 0.8201, 0.3201], ["O", 0.6883, 0.0336, 0.6092], ["O", 0.0921, 0.07, 0.1243], ["P", 0.1091, 0.7412, 0.4774], ["O", 0.3312, 0.1098, 0.1111], ["Mg", 0.4115, 0.9503, 0.0763], ["Mg", 0.5914, 0.478, 0.5009], ["O", 0.3761, 0.5588, 0.3386], ["O", 0.4756, 0.3142, 0.4584], ["O", 0.7641, 0.0833, 0.9225], ["Mg", 0.1116, 0.4484, 0.0412], ["Mg", 0.0057, 0.2928, 0.2498], ["O", 0.5166, 0.6259, 0.1718], ["Mg", 0.9146, 0.154, 0.8176], ["O", 0.7045, 0.5391, 0.9091], ["O", 0.9823, 0.3779, 0.5849], ["O", 0.1459, 0.7526, 0.3327], ["Mg", 0.1098, 0.3178, 0.4794], ["Mg", 0.6184, 0.1937, 0.6611], ["O", 0.069, 0.1888, 0.3716], ["O", 0.5114, 0.9364, 0.206], ["Mg", 0.4315, 0.1296, 0.8423], ["Mg", 0.0378, 0.021, 0.4263], ["Mg", 0.8462, 0.6485, 0.5568], ["P", 0.4816, 0.5188, 0.2507], ["O", 0.1486, 0.7065, 0.9285], ["Mg", 0.2814, 0.6719, 0.0499], ["O", 0.062, 0.7159, 0.7285], ["O", 0.6503, 0.8529, 0.8653], ["Mg", 0.2074, 0.1406, 0.2434], ["Mg", 0.676, 0.4166, 0.7892], ["Mg", 0.4644, 0.2301, 0.1111], ["O", 0.5402, 0.078, 0.9759], ["Mg", 0.9617, 0.8585, 0.7678], ["O", 0.6941, 0.6281, 0.4914], ["O", 0.1512, 0.3072, 0.1459], ["O", 0.877, 0.0007, 0.4842], ["O", 0.9212, 0.964, 0.054], ["O", 0.9417, 0.4734, 0.2407], ["O", 0.9892, 0.173, 0.9696], ["O", 0.4391, 0.4075, 0.1814], ["O", 0.0818, 0.9715, 0.8173], ["O", 0.4258, 0.0912, 0.4335], ["O", 0.4488, 0.8014, 0.9628], ["O", 0.9596, 0.6915, 0.1726], ["O", 0.624, 0.2324, 0.8365], ["O", 0.2199, 0.3747, 0.9089], ["Mg", 0.0775, 0.583, 0.2892], ["O", 0.4721, 0.8313, 0.5382], ["P", 0.3538, 0.4096, 0.9115], ["P", 0.6412, 0.8921, 0.2038], ["P", 0.9154, 0.4129, 0.6997], ["O", 0.6802, 0.8095, 0.0962], ["O", 0.7203, 0.0021, 0.2065], ["P", 0.9712, 0.0935, 0.0788], ["P", 0.6488, 0.1591, 0.946], ["O", 0.5451, 0.199, 0.2695], ["O", 0.7921, 0.8247, 0.6095], ["O", 0.1886, 0.9753, 0.3192], ["O", 0.2707, 0.8278, 0.1544], ["O", 0.2164, 0.5544, 0.7583], ["O", 0.89, 0.7716, 0.905], ["O", 0.4077, 0.2909, 0.9592], ["O", 0.8365, 0.5328, 0.6895], ["Mg", 0.3651, 0.8937, 0.6708], ["Mg", 0.2598, 0.4176, 0.2322], ["O", 0.2404, 0.0272, 0.6591], ["O", 0.0007, 0.6625, 0.4659], ["P", 0.4465, 0.2159, 0.3676], ["O", 0.9437, 0.5176, 0.0263], ["Mg", 0.7723, 0.8995, 0.9682], ["O", 0.0872, 0.8723, 0.5227], ["Mg", 0.388, 0.6931, 0.4697], ["Mg", 0.8663, 0.5895, 0.8765], ["Mg", 0.2819, 0.4816, 0.4835], ["Mg", 0.4869, 0.9213, 0.3894], ["O", 0.2792, 0.7643, 0.7524], ["O", 0.0921, 0.1899, 0.7451], ["O", 0.8367, 0.3069, 0.747], ["O", 0.8929, 0.1765, 0.1729], ["Mg", 0.6188, 0.7689, 0.5982], ["P", 0.1639, 0.0713, 0.7729], ["O", 0.215, 0.6705, 0.5178], ["Mg", 0.6406, 0.6316, 0.0432], ["Mg", 0.715, 0.1772, 0.1946], ["O", 0.8815, 0.0064, 0.704]]}, "run_times": ["r²SCAN and HSE06 on the channel's crystal in our DFT code (4 atoms): 11 s on 16 vCPUs (Intel Xeon).", "melt, quench and vibrations of the glass with PET-MAD, 6 runs (115 atoms): 2,301 to 2,423 s each on 4 vCPUs (AMD EPYC).", "r²SCAN relaxation of the glass in our DFT code, 6 runs (115 atoms): 158 to 1,501 s each on 16 vCPUs (Intel Xeon).", "levels of the glass in our DFT code, once with HSE06 and twice with dielectric-dependent PBE0, 6 runs (115 atoms): 297 to 558 s each on 16 vCPUs (Intel Xeon).", "melt and quench of the insulator on the channel with PET-MAD, 10 runs (307 atoms): 1,488 to 4,299 s each on 16 vCPUs (AMD EPYC).", "r²SCAN relaxation of the stack in our DFT code, 10 runs (397 atoms): 454 to 1,631 s each on 16 vCPUs (Intel Xeon)."]}